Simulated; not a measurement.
{"title": "A matched pair for the selective deposition of As-doped Si: AsH₃, with no inhibitor, on bare Si and on SiOCH", "precursor": "AsH₃ [arsine]", "series": ["Selective deposition: each precursor, with no inhibitor, on two surfaces. The first is bare Si(100), with buckled dimers (p(2×2)), and the second is methylated amorphous SiO₂ (a model of SiOCH), with 2.8 Si–CH₃ and 1.4 OH per nm²", "Selective deposition: AsH₃ [arsine], with no inhibitor, on two surfaces. The first is bare Si(100), with buckled dimers (p(2×2)), and the second is each member in turn"], "method": "Plane-wave PAW DFT, on periodic slabs. Learned potentials quenched any glass and proposed the poses and paths, and r²SCAN+rVV10 refined the lowest, so it gives the structures, bond lengths and charges. The other functionals' energies are single points on those structures, with hybrids only where the slab has a gap. A lower pose or path may exist, and only a few sorts of first reaction were searched.", "known_errors": "Such calculations failed our test of whether they predict a measured selectivity. A kinetic rule, which we fixed beforehand, turned their energies into a call of growth on one surface, on the other, or with no selectivity. It was right for 22 of 50 published cases (44%), where always saying “no selectivity” is right for 25. Of the 25 selective cases it got 6 and had 3 backwards, and it called 9 of the other 25 selective. Where all the functionals agreed it was right for 19 of 38. On 24 further cases it got 11, as does that same guess. This tests the slabs, the energies and that rule together, and says nothing of any one energy's accuracy. The simpler comparisons of rates that are given here weren't tested themselves, and neither they nor the methods' agreement should be read as a forecast of whether or where a film grows. Each surface is one small, ideal patch, which is taken to stay as it is. A rate is that of the most reactive site that was found, however scarce, so a face with few such sites can seem as reactive as one with many. Steps, grain boundaries, dirt, later reactions, the precursor's decomposition in the gas and the growth of nuclei are left out, so a ratio of first steps' rates isn't a film's selectivity. This method's transition states missed our check against measurements: r²SCAN+rVV10 put 18 of 19, mostly of small molecules on silicon and metals, lower against the gas than experiments do, and was off by 0.38 eV on average (76% of their mean size, or 3.7 decades in a rate at 250 °C), and rev-vdW-DF2 by 0.30 eV (59%). A second check judged r²SCAN+rVV10's mean errors by pass marks that we fixed beforehand. Its measurements are mostly of small molecules, and its desorptions mostly of weakly bound ones, near 200 K. The 55 free-energy barriers to desorption from metals were 22% off, mostly too high, which passes, but is no better than guessing one value for all (rev-vdW-DF2 was 30% off, mostly too low, and misses). Without Au and Ag r²SCAN+rVV10's error is 32%, which would miss. The 31 on bare oxides and graphite were 18% off, which passes (rev-vdW-DF2 was 29% off, and misses). The 20 prefactors of desorption were 1.5 decades off, mostly too high, which only just passes, but is no better than guessing one value for all. The 16 free-energy barriers to a first reaction on metals were 26% off, mostly too low, which misses (rev-vdW-DF2 was 26% off, mostly too low, and misses). The 14 free-energy barriers to a layer's decomposition on metals were 51% off, mostly too high, which misses, and is no better than guessing one value for all (rev-vdW-DF2 was 50% off, and misses). The worst was four times too high, in a perfect layer that left its fragments no free site, and 3 more layers gave no value. The 10 chances that a precursor reacts at a collision were 4.2 decades off, too high in 8, which misses, and is no better than guessing one value for all (rev-vdW-DF2 was 4.0 decades off, too high in 8, and misses). About half of those references are our estimates from the dose that saturates a face, whereas the calculation is for its best site. The 12 chances that H₂ or CH₄ reacts at a collision with a metal were 1.6 decades off, too high in 12, which passes (rev-vdW-DF2 was 1.0 decades off, too high in 10, and passes). The 43 full layers' densities were 27% off, which misses. On metals the outcome was right for 42 of 43 molecules that react on heating, and 18 of 27 that leave whole, which misses. Another 5 of its slowest cases hadn't ended. No rate was checked for a precursor of Mo, Ru or Hf, on a native oxide, or for any precursor on a layer. The SiOCH slab may not be in its lowest form. ", "definitions": "Energies are electronic ones, in eV, with no zero-point term. A binding energy, a top and a reaction energy count from the surface and the molecule apart, and are negative where they lie lower. A reaction's top is its highest saddle, or what stands in for one, and its products may lie higher still. Its barrier is that top above the whole molecule's bound state, as it's given. No barrier was searched between that state and the gas or a path's start, so the desorption barrier is taken as the binding's size. A reaction's values are those of the site where its path was followed, and its product may lie lower at another. A table of the fastest reaction's rates takes each method's own fastest at each temperature. A star marks what is bound to the surface, and ·H a molecule or ligand that has taken up a hydrogen.", "rates": {"about": "Rates are by transition-state theory, from each named method's energies on r²SCAN+rVV10's structures, with a value for each temperature. The spread is the range of the methods' logarithms. rev-vdW-DF2 and optB88-vdW are close kin, so their agreement shows little. Gases are ideal, with their translation, rigid rotation, symmetry number and spin. Calculated vibrations are r²SCAN+rVV10's harmonic ones, of the whole molecule and of the surface's light atoms that it engages. A small imaginary one counts as real, and any under 50 cm⁻¹ is raised to that. Estimated vibrations come from a rule of ours, which turns a gas's rigid motions into soft vibrations and is fitted to calculated ones, so their prefactors are only typical ones. On 919 calculated states, most of them outside that fit, it misses the free energy's thermal part by 12% on average (about 13-fold in a rate at 280 °C), and by far more with bulky ligands, so it's shifted to match a like calculated state where there is one. Every site is taken to cover 0.2 nm², to match the calculated one, to ignore its neighbours and to trap each molecule that strikes it while it's empty. Desorption follows from that by detailed balance. “At once” marks a constant over kT/h, about 10¹³ s⁻¹, where this theory fails and no spread is given. A reaction's rate is how fast an unreacted site is converted for good, if that were its only reaction. A product can fall back until its by-product leaves, or until a further step uses it up, which is assumed to take a second. Only the time that a site spends unreacted is counted, so a rate can exceed that step's. The rate includes the wait for a molecule, so it can't exceed the collisions, and methods that all reach that limit may still differ on the barrier. Tunnelling, other conformers and a weakly bound molecule's free gliding are left out, so the spread isn't the whole error. These are single steps on an ideal face, and not rates of growth.", "celsius": [400, 500, 600], "pressures_Pa": {"precursor": 10}}, "surfaces": {"bare Si": {"is": "bare Si(100), with buckled dimers (p(2×2))", "note": "The p(2×2) buckling stands in for the real face's closely related c(4×2).", "slab's_band_edges_from_the_vacuum_eV": {"r²SCAN+rVV10": {"highest_filled": -5.35, "lowest_empty": -4.9}, "HSE06-D3(BJ)": {"highest_filled": -5.51, "lowest_empty": -4.7}}}, "SiOCH": {"is": "methylated amorphous SiO₂ (a model of SiOCH), with 2.8 Si–CH₃ and 1.4 OH per nm²", "note": "This is one patch of 1.5 nm² of one glass, whose sites differ from each other and from other patches'. It has strained small rings, and hollows about 5 Å deep. Its methyls are all on top, where a real low-k film also has them inside, and often pores.", "slab's_band_edges_from_the_vacuum_eV": {"r²SCAN+rVV10": {"highest_filled": -7.73, "lowest_empty": -1.43}, "HSE06-D3(BJ)": {"highest_filled": -8.57, "lowest_empty": -1.24}}}}, "precursor_on_the_clean_surfaces": {"bare Si": {"cell": "1.18 nm², 72 atoms before the gas, 2×2 k-points and 510 eV", "doubts": ["Scissions were searched for within a row of dimers. One across the trough between two rows is given only if a pose fell that way, and its top might be lower, as one molecule's was by 0.25 eV."], "whole_molecule": {"held_by": "1 bond between its As and the face's Si", "shortest_distances_Å": {"its As to the face's Si": 2.42}, "binding_energy_eV": {"r²SCAN+rVV10": -1.0, "rev-vdW-DF2": -0.85, "optB88-vdW": -0.87, "HSE06-D3(BJ)": -1.19, "spread": "0.34 eV (34%)"}, "vibrations": "calculated", "desorption": {"log10_prefactor_per_second_at_500_C": 15.1, "log10_rate_constant_per_second": {"r²SCAN+rVV10": [8.9, 9.7, 10.3], "rev-vdW-DF2": [10.0, 10.7, 11.2], "optB88-vdW": [9.8, 10.5, 11.0], "HSE06-D3(BJ)": [7.4, 8.4, 9.2], "spread": [2.3, 2.0]}}}, "fastest_reaction_by_r²SCAN+rVV10_at_500_C": {"equation": "AsH₃ → AsH₂* + H*", "doubts": ["Some of these results are doubtful; see the notes after them."], "sort": "scission of its As–H bond", "lengths_at_its_top_Å": {"As–H, parting": 1.71, "As–Si, forming": 2.38, "H–Si, forming": 1.98}, "barrier_eV": {"r²SCAN+rVV10": 0.25, "rev-vdW-DF2": 0.25, "optB88-vdW": 0.27, "HSE06-D3(BJ)": 0.31, "spread": "0.06 eV (24%)"}, "reaction_energy_eV": {"r²SCAN+rVV10": -2.4, "rev-vdW-DF2": -1.98, "optB88-vdW": -2.09, "HSE06-D3(BJ)": -2.42, "spread": "0.44 eV (18%)"}, "vibrations": "calculated", "log10_prefactor_per_second_at_500_C": 12.6, "notes_on_the_results": {"doubts": ["By r²SCAN+rVV10 at 500 °C its product mostly falls back, so its rate rests on the assumed further step, and would be higher if that is quicker.", "Its reaction energy is that of a lower form of the product, to which no way was calculated."]}}}, "SiOCH": {"cell": "1.45 nm², 109 atoms before the gas, 1×1 k-points and 540 eV", "whole_molecule": {"held_by": "1 hydrogen bond between its As and the face's H", "shortest_distances_Å": {"its As to the face's H": 2.57}, "bader_charge_of_the_bound_molecule_e": 0.04, "binding_energy_eV": {"r²SCAN+rVV10": -0.38, "rev-vdW-DF2": -0.36, "optB88-vdW": -0.46, "HSE06-D3(BJ)": -0.5, "ωB97M-V": -0.39, "spread": "0.14 eV (37%)"}, "vibrations": "calculated", "desorption": {"log10_prefactor_per_second_at_500_C": 13.9, "log10_rate_constant_per_second": {"r²SCAN+rVV10": [12.4, 12.6, 12.7], "rev-vdW-DF2": [12.5, 12.7, 12.8], "optB88-vdW": [11.7, 12.0, 12.2], "HSE06-D3(BJ)": [11.4, 11.8, 12.0], "ωB97M-V": [12.2, 12.5, 12.6], "spread": [1.1, 0.9, 0.8]}}}, "fastest_reaction_by_r²SCAN+rVV10_at_500_C": {"equation": "O–H* + AsH₃ → O–AsH₂* + H₂", "sort": "exchange of its H with the face's O–H", "lengths_at_its_top_Å": {"O–H, parting": 1.16, "As–H, parting": 1.92, "H–H, forming": 1.06, "As–O, forming": 2.16}, "barrier_eV": {"r²SCAN+rVV10": 2.68, "rev-vdW-DF2": 2.53, "optB88-vdW": 2.56, "HSE06-D3(BJ)": 2.83, "ωB97M-V": 2.87, "spread": "0.34 eV (13%)"}, "reaction_energy_with_the_by_product_in_the_gas_eV": {"r²SCAN+rVV10": 0.31, "rev-vdW-DF2": 0.26, "optB88-vdW": 0.14, "HSE06-D3(BJ)": 0.32, "ωB97M-V": 0.29, "spread": "0.18 eV (58%)"}, "desorption_barrier_of_the_by_product_eV": {"r²SCAN+rVV10": 0.05, "rev-vdW-DF2": 0.06, "optB88-vdW": 0.08, "HSE06-D3(BJ)": 0.07, "ωB97M-V": 0.06, "spread": "0.03 eV"}, "vibrations": "calculated", "log10_prefactor_per_second_at_500_C": 11.0}, "other_reactions": [{"equation": "AsH₃ → AsH₂* + H*, with the H going to the face's O, opening one of the face's Si–O bonds", "r²SCAN+rVV10": {"reaction_energy_eV": 1.37}, "notes_on_the_results": {"doubts": ["At 500 °C its product mostly falls back.", "A path with a saddle 0.26 eV lower was passed over, for its poorer product or its other stages."]}}]}}, "comparison": {"about": "These are calculated steps on ideal slabs, and no forecast of whether or where a film grows, even where the methods agree. A rule that we built on such steps called 22 of 50 published cases of selective deposition rightly (44%), where always saying “no selectivity” gets 25. What follows comes from the same states as the rates above. The precursor's uptake is how often an empty site gains it for at least a second. Where the bound molecule stays that long, every collision is assumed to count, less any that a calculated saddle before that state turns back. Otherwise it's the collisions times the chance of its likeliest reaction that leaves its central atom there. It has a range where a product can fall back or carry that atom off, or where the whole molecule, if it ignored its neighbours, would fill most sites but leaves within a second, as the further step that uses that state up takes a second or no time. Where r²SCAN+rVV10 has a by-product leave within that second, its calculated exit is the further step, and gives no range.", "log10_of_the_precursor's_uptake_on_bare Si_over_that_on_SiOCH": {"r²SCAN+rVV10": [20.3, 17.2, "13.8 to 16.3"], "rev-vdW-DF2": ["17.5 to 19.2", "13.6 to 17.1", "10.6 to 15.4"], "optB88-vdW": [17.8, "13.9 to 16.6", "10.9 to 14.9"], "HSE06-D3(BJ)": [20.5, "14.1 to 16.4"]}, "at_500_C": "By r²SCAN+rVV10, on bare Si the precursor is taken up by reacting (AsH₃ → AsH₂* + H*), at about 10^3 s⁻¹. On SiOCH the precursor is taken up by reacting (O–H* + AsH₃ → O–AsH₂* + H₂), at under 10^-10 s⁻¹. Its calculated uptake is at least tenfold faster on bare Si by all 4 methods."}, "run_times": {"about": "Measured hours of all the calculations that this pair draws on, most of which other records share. A card is a GPU.", "programs": ["dft", "dft", "PET-MAD-S 1.6.0", "simple-dftd3 1.7"], "r²SCAN+rVV10": {"core_hours": 55.85}, "rev-vdW-DF2": {"core_hours": 5.6}, "optB88-vdW": {"core_hours": 6.05}, "HSE06-D3(BJ)": {"core_hours": 17.93}, "ωB97M-V": {"core_hours": 26.24, "card_hours": 0.01}, "searches, and other runs": {"core_hours": 57.3, "card_hours": 0.06}}}